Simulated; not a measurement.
{"formula": "Ca2MgAs2", "space_group": "Cmc2_1", "property": "point defect", "of": {"defect": "interstitial Ca"}, "method": {"name": "DD-RSH-CAM supercell at one k-point, with the atoms held where r²SCAN+rVV10 left them after a search in PBEsol, and corrected for its size", "program": "VASP 6.6.1, with our DFT code for the band gap and the permittivities, and pydefect 0.10.1 for the correction"}, "notes": ["Charges from +2 to −4 were calculated, in a supercell of 50 atoms whose images lie 11.0 Å apart. There, at one mean-value k-point, away from Γ, VASP relaxed 18 defect structures with PBEsol, and then, with r²SCAN+rVV10, the best at each charge that the defect held. A relaxation stops, often at its first step in the second functional, once it is predicted to gain under 4 meV more in the first or 8 meV in the second, and that gain is counted. One that runs out of steps may have up to 50 meV left. The size correction (after Kumagai and Oba) uses a static permittivity of 14.3 to 15.1 by axis.", "Only its likeliest places were calculated, so a lower one may have been missed. Only the nearest neighbours are listed, so longer bonds may be left out.", "The remaining notes are on the crystal's structure and ground state.", "The gap in r²SCAN+rVV10 is typically 20 to 30% too narrow, by our tests."], "caution": "Some of these results are doubtful; see the notes after them.", "values": {"host_band_gap_eV": 2.09, "stable_charges": [2, 1, 0], "transition_levels": [{"charges": "+2/+1", "above_valence_band_eV": 1.96, "below_conduction_band_eV": 0.13}, {"charges": "+1/0", "above_valence_band_eV": null, "below_conduction_band_eV": null}]}, "structure": {"cell": {"a": 4.284, "b": 16.198, "c": 7.205}, "sites": [["Ca", "4a", 0, 0.0345, 0], ["Ca", "4a", 0, 0.2013, 0.3364], ["Mg", "4a", 0, 0.4022, 0.157], ["As", "4a", 0, 0.1767, 0.7513], ["As", "4a", 0, 0.4383, 0.7918]], "relaxed_in": "r²SCAN+rVV10", "starting_structure": "a calculated one, made by putting other elements into a structure from the Materials Project or the Crystallography Open Database and relaxing it with the learned potential PET-OMat"}, "ground_state": {"method": "r²SCAN+rVV10", "program": "our DFT code", "energy_above_hull_meV_per_atom": 0, "magnetic_order": "none"}, "notes_on_the_results": {"notes": ["VASP then ran DD-RSH-CAM on five of the defect's structures and on the perfect cell, with the atoms held. Those are the states that were stable in r²SCAN or might become so, and the hybrid hasn't tested any other charge. The valence-band top is the perfect cell's highest level, moved by r²SCAN's step from its k-point to the true top, and the gap of 2.1 eV is DD-RSH-CAM's by our DFT code. DD-RSH-CAM's share of exact exchange falls from 100% at short range to 13% at long range, which is the inverse of the crystal's electronic permittivity, and is half way between at 0.4 Å.", "A carrier that is widely spread in r²SCAN isn't shown to be localised in the hybrid. In so small a cell its exchange with itself and the size correction then make its level too deep, so that isn't settled.", "As the Fermi level rises through the gap, the defect's charge goes from +2 to +1, then 0. (+2/+1) lies 1.96 eV above the valence-band top and 0.13 eV below the conduction-band bottom. (+1/0) isn't settled, and came out 2.07 eV above the valence-band top and 0.02 eV below the conduction-band bottom. No negative state was found to be stable in the gap (though the crossing (0/−1) lies only 0.24 eV inside the conduction band).", "Counting from the valence-band top, the study from r²SCAN+rVV10's energies, in HSE06's gap of 1.9 eV, has (+2/+1) at 1.71 eV; (+1/0) not settled. That puts (+2/+1) 0.19 eV below HSE06's conduction-band bottom.", "At a charge of +2, it has 4 As at 2.79 to 2.92 Å, 1 Ca at 3.16 Å and 1 Mg at 3.27 Å, and one Ca atom has moved 1.2 Å away from it. At a charge of +1, with one unpaired electron, it has 4 As at 2.84 to 2.99 Å, 2 Ca at 3.05 to 3.36 Å and 1 Mg at 3.35 Å, and one Ca atom has moved 1.2 Å away from it. At a charge of 0, it has 4 As at 2.86 to 3.03 Å, 3 Ca at 3.08 to 3.47 Å and 3 Mg at 3.36 to 3.45 Å, and one Ca atom has moved 1.1 Å away from it."], "on_the_method": {"known_error": "This sort of defect wasn't checked systematically, but donors' levels deeper than 0.1 eV were 0.4 eV from measured ones on average, and anion vacancies' 0.2 eV."}}, "run_times": {"this_property": ["Our DFT code, r²SCAN DFPT permittivity and Born charges with their ground state (10 atoms, 60 k-points, further k-points of its own for the field's response): 27 s on 16 vCPUs (AMD EPYC).", "Our DFT code, RPA@r²SCAN dielectric matrix at one q-point with its ground state (10 atoms, 4 k-points, 1,043 empty bands, 150 eV screening cutoff): 26 s on 16 vCPUs (AMD EPYC).", "Our DFT code, DD-RSH-CAM single point (10 atoms, 48 k-points): 48 s on 16 vCPUs (AMD EPYC).", "Our DFT code, DD-RSH-CAM's screened stand-in single point with band energies (10 atoms, 48 k-points, bands at 2 k-points): 56 s on 16 vCPUs (AMD EPYC).", "Our DFT code, r²SCAN single point, 2 runs (10 atoms): 10 s (48 k-points) and 23 s (162 k-points) on 4 vCPUs (AMD EPYC).", "Our DFT code, r²SCAN single point with band energies, 4 runs (10 atoms, 48 k-points): from 9 s (bands at 7 k-points) to 32 s (bands at 67 k-points) on 4 vCPUs (AMD EPYC), summing to 66 s.", "Our DFT code, HSE06 single point with band energies (10 atoms, 48 k-points, bands at 2 k-points): 75 s on 16 vCPUs (AMD EPYC).", "Our DFT code, r²SCAN single point with band energies (10 atoms, 80 k-points, bands at 4 k-points): 14 s on 4 vCPUs (AMD EPYC).", "Our DFT code, r²SCAN DFPT Γ-point phonons, permittivity and Born charges with their ground state (10 atoms, 60 k-points, further k-points of its own for the field's response): 41 s on 16 vCPUs (AMD EPYC).", "pydefect, finite-size charge corrections, 27 runs: 2 to 3 s each on 4 vCPUs, summing to 58 s.", "Its runs, timed or not, include those on the perfect crystal, and the semilocal search for the defect's structures."]}}